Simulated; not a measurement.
{"formula": "BaPdCuSn2", "space_group": "I-4m2", "property": "optical response and colour of a metal", "method": {"name": "r²SCAN", "program": "dft", "known_error": "In our tests on 21 metals, its reflectance near 633 nm missed the measured one by 4 percentage points in the median, but by 19 to 28 in copper, TiN and AuAl₂, and in an earlier test by 38 in VN."}, "notes": ["The spectrum is that of independent particles, without local fields or spin–orbit coupling. The free electrons' damping isn't calculated, but taken as 0.1 eV. The transitions between bands are smeared by 0.1 eV, and their lifetimes, which would smooth peaks and dips, are left out.", "A reflectance is a flat surface's at normal incidence, and the colour is that of its mirror reflection in daylight. They and ε are means over polarisations. The film is free-standing and has that mean ε, and the sunlight is AM1.5G. The sphere is far smaller than the wavelength, and a value for a range is a mean over photon energy. The dip is the lowest clear local minimum from 390 to 750 nm, and its place is only rough.", "r²SCAN puts the filled d bands of Cu too high, so any transitions from them begin too low, in a true metal by some tenths of an eV.", "The lowest plasmon is taken as the first energy at which ε₁ rises through zero with an ε₂ under 2, or under 5 if that zero is sharp. The strongest peak of energy loss can lie far higher. Over 8 eV ε₁ often grazes zero, so the plasmon can be many eV wide, and another zero could have counted. Its energy hasn't been tested against measurement."], "structure": {"cell": {"a": 4.742, "c": 10.961}, "sites": [["Ba", "2a", 0, 0, 0], ["Pd", "2c", 0, 0.5, 0.25], ["Cu", "2d", 0, 0.5, 0.75], ["Sn", "4e", 0, 0, 0.3608]], "relaxed_in": "r²SCAN", "starting_structure": "a calculated one from the Alexandria database"}, "values": {"unscreened_plasma_energy_of_free_electrons_eV": 4.77, "least_unscreened_plasma_energy_over_polarisations_eV": 4.61, "polarisation_of_plasmon_and_onset": "none, as they are those of the mean ε", "lowest_plasmon_eV": 11.6, "interband_onset_eV": null, "reflectance_percent": {"450 nm": 43, "550 nm": 42, "633 nm": 48, "650 nm": 50}, "permittivity_at_633_nm": {"ε1": -1.2, "ε2": 11}, "dip_in_reflectance": {"wavelength_nm": 560, "reflectance_percent": 41}, "interband_ε2": {"0.5 eV": 39, "0.75 eV": 17, "1 eV": 15, "1.25 eV": 14, "1.5 eV": 14, "2 eV": 10, "3 eV": 8.5, "5 eV": 6.7}, "plasmonic_quality_−ε1/ε2_at_633_nm": 0.11, "colour_CIELAB": {"L*": 72, "a*": 2, "b*": 0, "C*": 2}, "sunlight_absorbed_by_an_opaque_piece_percent": 45, "daylight_through_a_10_nm_film_percent": 38, "width_of_hyperbolic_range_eV": 0.0, "absorption_of_a_small_sphere_in_water_um2_per_um3": {"400 to 700 nm": 24, "700 to 1350 nm": 8.5}, "mean_interband_ε2_from_800_to_2500_nm": 18}, "ground_state": {"method": "r²SCAN", "program": "dft", "energy_above_hull_meV_per_atom": 62, "magnetic_order": "none"}, "notes_on_the_results": {"notes": ["The free electrons' plasma energy is 4.77 eV (4.6 across c and 5.1 along c). The mean ε₁ first rises through zero at 2.09 eV, but with an ε₂ of 10 that is too damped to count as a plasmon. The lowest zero that is sharp, or has little loss, is the plasmon at 11.60 eV.", "The mean ε₂ of the transitions between bands is already over 1 at 0.3 eV, the lowest energy that is looked at, so no onset is given. A clear window, in which it stays under 1 just above the plasmon, is looked for only where the plasmon lies under 5 eV.", "At 633 nm, depending on the polarisation, it reflects 46% across c and 51% along c, a contrast of 5 points.", "The absorption of a small sphere of it in water has no strong, clear peak between 0.5 and 5 eV, but rises to 69 μm² per μm³ by 5 eV. The sphere's plasmon needs ε₁ near −3.5 and a small ε₂.", "From 3.63 eV to 4.46 eV, ε₁ is negative for one polarisation and positive for another, and that is the widest of several such stretches. But to count as hyperbolic it has to be larger in size than ε₂ in both, and no such range is 0.05 eV wide. Within that stretch it comes nearest at 4.04 eV, where ε is −1.5 + 7.8i across c and 2.1 + 8.1i along c."]}, "run_times": {"this_property": ["r²SCAN single point with independent-particle optics (5 atoms, 512 k-points, 84 bands, k·p interpolation between the k-points): 1.7 min on 4 vCPUs (Intel Xeon)."]}}